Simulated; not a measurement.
{"formula": "Na4AuTl", "space_group": "Fmmm", "property": "surface energy and work function", "of": {"face": "(0 1 1)", "termination": "Na, with Na at 0.10 Å and Na at 0.37 Å beneath it as cut"}, "method": {"name": "r²SCAN on a slab", "program": "dft", "known_error": "In our r²SCAN tests, work functions were 0.2 eV too low on average and up to 0.7 (37 faces of 16 crystals), and five elements' mean surface energies within 21% of measurement; compounds' are untested."}, "notes": ["The surface stress is rough: in our test on one face of a metal, it went from 0.8 to 1.9 N/m with the mesh and the thickness.", "The cut breaks 20.2 Na–Na (3.21 to 3.64 Å), 14.4 Na–Tl (3.62 to 3.69 Å) and 5.8 Na–Au (3.01 Å) bonds per nm², for the two new faces together.", "The slab is bare and stoichiometric. A learned potential (PET-OMat) chose its cut and starting positions, from which r²SCAN relaxed it. A reconstruction may have been missed, and no other thickness was tried.", "The values leave out spin–orbit coupling."], "caution": "Some of these results are doubtful; see the notes after them.", "structure": {"cell": {"a": 5.485, "b": 9.877, "c": 23.288}, "sites": [["Na", "8h", 0, 0.164, 0], ["Na", "8i", 0, 0, 0.2949], ["Na", "16m", 0, 0.1676, 0.138], ["Au", "8f", 0.25, 0.25, 0.25], ["Tl", "8i", 0, 0, 0.4343]], "relaxed_in": "r²SCAN", "starting_structure": "a calculated one from the Materials Project", "slab": {"atoms": 36, "thickness_A": 13.6, "surface_cell": {"a": 5.48, "b": 12.65, "gamma": 90.0}}}, "values": {"surface_energy_J_per_m2": 0.34, "work_function_eV": 2.44, "tensile_surface_stress_averaged_over_directions_N_per_m": 0.6, "outer_atoms_move_out_from_slab_middle_A": {"Na": 0.06}}, "ground_state": {"method": "r²SCAN", "program": "dft", "energy_above_hull_meV_per_atom": 1, "magnetic_order": "none"}, "notes_on_the_results": {"notes": ["The atoms of so soft a crystal can stay where the learned potential left them, with forces under the limit, so the outer atoms' moves are unsure."]}, "run_times": {"this_property": ["The learned potential PET-OMat, first guess at the structure, which DFT may not use (12 atoms): 15 s on 4 vCPUs (AMD EPYC).", "The learned potential PET-OMat, screening and relaxations of candidate slabs, 3 runs (at most 112 atoms): from 37 s (1 face) to 7.2 min (13 faces) on 16 vCPUs, summing to 9.3 min.", "r²SCAN relaxation in a fixed cell, 7 runs (cell with vacuum): from 13 s (12 atoms, 49 k-points, 4 steps) to 10 min (72 atoms, 16 k-points, 5 steps) on 16 vCPUs, summing to 14 min.", "r²SCAN single point, 11 runs: from 13 s (12 atoms, 100 k-points, cell with vacuum) to 3.6 min (72 atoms, 25 k-points, cell with vacuum) on 16 vCPUs, summing to 12 min.", "r²SCAN single point (12 atoms, 100 k-points, cell with vacuum): 35 s on 4 vCPUs (AMD EPYC).", "Together these used 9.5 vCPU-hours.", "These runs were for 7 cuts of its faces together."]}}